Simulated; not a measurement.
{"formula": "Ba2YPdO6", "space_group": "Fm-3m", "property": "plasma frequency and Fermi velocity", "method": {"name": "r²SCAN", "program": "The DFT code and BoltzTraP2 26.3.1", "known_error": "In our tests on 28 metals, its plasma frequencies missed the measured ones by 13% in the median and were mostly too high, most of all in the magnets Fe and FeSn, at 1.7 and 2.6 times the measured."}, "notes": ["BoltzTraP2 interpolated the bands from 145 irreducible k-points. The sums over the Fermi surface are at 300 K, without spin–orbit coupling. The plasma frequency is Drude's, unscreened. All electrons are taken to have one mean free path λ, which isn't calculated. Correlations that make electrons heavier are left out.", "These are the figures of the magnetic order that is given, and can change much with that order.", "The remaining notes are on the crystal's structure and ground state.", "Without a U, r²SCAN can turn an insulating oxide or halide with moments into a metal.", "r²SCAN can give a metal moments that are too large, or that the real one lacks, and can choose the wrong order."], "caution": "The crystal's structure or ground state is in some doubt; see the notes after the results.", "structure": {"cell": {"a": 8.346}, "sites": [["Ba", "8c", 0.25, 0.25, 0.25], ["Y", "4a", 0, 0, 0], ["Pd", "4b", 0.5, 0.5, 0.5], ["O", "24e", 0.2637, 0, 0]], "relaxed_in": "r²SCAN", "starting_structure": "a calculated one from the Alexandria database"}, "values": {"plasma_frequency_eV": 1.4, "rms_fermi_velocity_1e5_m_per_s": 1.46, "resistivity_times_mean_free_path_1e-16_ohm_m2": 38.2, "spin_polarisation_of_current_percent": -100}, "ground_state": {"method": "r²SCAN", "program": "dft", "energy_above_hull_meV_per_atom": 18, "magnetic_order": "ferromagnetic"}, "notes_on_the_results": {"notes": ["The mean plasma frequency is 0.02 eV for the majority spin and 1.40 eV for the minority spin, which add in squares. In these sums the two spins have 0.00 and 0.51 states per eV and atom. With one relaxation time, the current's spin polarisation is 100%, in favour of the minority spin.", "The remaining notes are on the crystal's structure and ground state.", "The Pd ions lie on a symmetry axis and, by a rough count from the net moment, may have their d level partly filled. Uniform strains that split it led to no clearly lower state, but no run started from a Jahn–Teller distortion that alternates from ion to ion. So r²SCAN could have missed a gap that needs such a distortion, or an order of the orbitals or charges."]}, "run_times": {"this_property": ["r²SCAN single point with band energies, 5 runs (10 atoms, 1,024 k-points, spin-polarised): from 10 s (bands at 29 k-points) to 32 s (bands at 320 k-points) on 16 vCPUs, summing to 98 s.", "BoltzTraP2, band interpolation and Boltzmann transport, 3 runs (10 atoms, 12 bands): from 6 s (29 irreducible k-points) to 7 s (145 irreducible k-points) on 4 vCPUs (AMD EPYC), summing to 19 s.", "Together these used 27 vCPU-minutes."]}}